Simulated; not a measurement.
{"formula": "Sr7Pd4O15", "space_group": "Pc", "property": "spin–orbit splittings at the band edges", "method": {"name": "r²SCAN with spin–orbit coupling", "program": "dft", "known_error": "In our tests on 11 semiconductors with no atom heavier than tellurium, r²SCAN's split-off energies were typically 5% under the measured ones (in Carrier and Wei, arXiv:cond-mat/0403409), while its gaps are usually too narrow, and its spin splittings have had only one test against measurement (Sakano et al., arXiv:1205.3005)."}, "notes": ["The bands, and so the gap, were made self-consistent with spin–orbit coupling, with no atom moved.", "Coordinates of k are in the reciprocal axes of the conventional cell.", "The remaining notes are on the crystal's structure and ground state.", "In our tests on compounds of Rh, Ir, Pd, Pt or Au with oxygen or a halogen, the gap in r²SCAN was typically 30 to 50% narrower than HSE06's, which may itself be too wide."], "values": {"r²SCAN_gap_without_the_coupling_eV": 1.44, "r²SCAN_gap_with_the_coupling_eV": 1.43, "valence_top_at": "zone-boundary point k = (0.5, 0.5, 0)", "conduction_bottom_at": "Γ", "valence_spin_splitting_meV": 0, "valence_spin_splitting_coefficient_α_eV_Å": "under 0.05", "conduction_spin_splitting_meV": 0, "conduction_spin_splitting_coefficient_α_eV_Å": "under 0.05"}, "structure": {"cell": {"a": 6.88, "b": 9.805, "c": 10.871, "beta": 92.24}, "sites": [["Sr", "2a", 0, 0.0562, 0], ["Sr", "2a", 0.0111, 0.4415, 0.9428], ["Sr", "2a", 0.1653, 0.258, 0.2752], ["Sr", "2a", 0.3626, 0.3993, 0.6648], ["Sr", "2a", 0.5031, 0.2394, 0.9641], ["Sr", "2a", 0.6447, 0.1092, 0.2737], ["Sr", "2a", 0.8444, 0.2365, 0.671], ["Pd", "2a", 0.2261, 0.0738, 0.7496], ["Pd", "2a", 0.4204, 0.0945, 0.5415], ["Pd", "2a", 0.5859, 0.4198, 0.3974], ["Pd", "2a", 0.7801, 0.4259, 0.1881], ["O", "2a", 0.0522, 0.4898, 0.1812], ["O", "2a", 0.1435, 0.2269, 0.8523], ["O", "2a", 0.1581, 0.1696, 0.5935], ["O", "2a", 0.2956, 0.0545, 0.3817], ["O", "2a", 0.3294, 0.0798, 0.1281], ["O", "2a", 0.3583, 0.47, 0.9362], ["O", "2a", 0.4268, 0.2735, 0.4606], ["O", "2a", 0.4991, 0.3635, 0.2199], ["O", "2a", 0.5036, 0.1503, 0.7211], ["O", "2a", 0.6733, 0.0205, 0.4973], ["O", "2a", 0.7051, 0.4187, 0.8101], ["O", "2a", 0.716, 0.4375, 0.5596], ["O", "2a", 0.8376, 0.2679, 0.0805], ["O", "2a", 0.8377, 0.3219, 0.3456], ["O", "2a", 0.9617, 0.0038, 0.2546]], "relaxed_in": "r²SCAN", "starting_structure": "a guess, made by putting other elements into another crystal's structure, and relaxing or resizing it with learned potentials"}, "ground_state": {"method": "r²SCAN", "program": "dft", "energy_above_hull_meV_per_atom": 0, "magnetic_order": "none"}, "notes_on_the_results": {"notes": ["Without the coupling, neither edge is a threefold level that lies clear of the other bands, so no split-off energy is given.", "Spins at the valence edge: the band's two branches lie within 1 meV of each other. Near the zone-boundary point k = (0.5, 0.5, 0) they have no splitting that is linear in k, or one with a coefficient under 0.05 eV Å. The fit gives about 0.033, which is too small to be resolved here.", "Spins at the conduction edge: the band's two branches lie within 1 meV of each other. Near Γ they have no splitting that is linear in k, or one with a coefficient under 0.05 eV Å. The fit gives about 0.022, which is too small to be resolved here."]}, "run_times": {"this_property": ["r²SCAN+SOC single point with band energies (52 atoms, 16 k-points, with a search for the band edges over many further k-points): 6.7 min on 16 vCPUs (AMD EPYC)."]}}